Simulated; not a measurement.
{"formula": "Sc11Nb3O24", "space_group": "P1", "property": "doping limits", "method": {"name": "r²SCAN supercells of the charged native defects, at one k-point, corrected for their size, and set against HSE06's band edges", "program": "VASP 6.6.1, with our DFT code for the band edges and the permittivity, and pydefect 0.10.1 for the correction", "known_error": "Where two crystals' limits differed by 0.75 eV or more, the one with the lower value had reached the higher measured carrier density in 26 of 26 p-type pairs, mostly against three oxides, and 36 of 47 n-type ones, and in wide gaps the limits can be too hopeful by 0.7 eV or more."}, "notes": ["A limit is the Fermi level at which the first of these native defects costs nothing, and says nothing of whether a dopant dissolves or is shallow.", "The remaining notes are on the crystal's structure and ground state.", "In a wide-gap oxide of Ti, V, Nb, Ta, Mo or W, the gap in r²SCAN is typically 0 to 15% below the measured edge of absorption, by our tests."], "caution": "Some of these results are doubtful; see the notes after them.", "structure": {"cell": {"a": 6.071, "b": 6.115, "c": 23.563, "alpha": 92.93, "beta": 92.93, "gamma": 99.26}, "sites": [["Sc", "1a", 0, 0, 0], ["Sc", "1a", 0.0055, 0.8263, 0.1546], ["Sc", "1a", 0.0232, 0.6618, 0.3032], ["Sc", "1a", 0.0427, 0.3941, 0.5692], ["Sc", "1a", 0.0479, 0.1536, 0.8674], ["Sc", "1a", 0.2276, 0.7498, 0.687], ["Sc", "1a", 0.234, 0.5146, 0.9823], ["Sc", "1a", 0.2733, 0.8998, 0.5533], ["Sc", "1a", 0.2733, 0.4138, 0.1175], ["Sc", "1a", 0.3013, 0.6387, 0.8267], ["Sc", "1a", 0.477, 0.0064, 0.9364], ["Sc", "1a", 0.4869, 0.7766, 0.2312], ["Sc", "1a", 0.5118, 0.5088, 0.4986], ["Sc", "1a", 0.5145, 0.1569, 0.8043], ["Sc", "1a", 0.5517, 0.6571, 0.3664], ["Sc", "1a", 0.7315, 0.2608, 0.1857], ["Sc", "1a", 0.7381, 0.0229, 0.4815], ["Sc", "1a", 0.7719, 0.4114, 0.0548], ["Sc", "1a", 0.8048, 0.1451, 0.326], ["Sc", "1a", 0.8108, 0.91, 0.6149], ["Sc", "1a", 0.9805, 0.5099, 0.4354], ["Sc", "1a", 0.9827, 0.2716, 0.7312], ["Nb", "1a", 0.2561, 0.2452, 0.2491], ["Nb", "1a", 0.2724, 0.0849, 0.404], ["Nb", "1a", 0.5113, 0.3189, 0.6517], ["Nb", "1a", 0.5437, 0.8928, 0.0755], ["Nb", "1a", 0.7535, 0.7491, 0.7492], ["Nb", "1a", 0.7675, 0.5817, 0.9041], ["O", "1a", 0.0245, 0.6197, 0.7584], ["O", "1a", 0.0499, 0.5076, 0.8791], ["O", "1a", 0.0536, 0.7042, 0.608], ["O", "1a", 0.0845, 0.3039, 0.0453], ["O", "1a", 0.1282, 0.1694, 0.172], ["O", "1a", 0.1532, 0.1177, 0.3217], ["O", "1a", 0.1628, 0.7614, 0.3865], ["O", "1a", 0.1593, 0.8335, 0.2342], ["O", "1a", 0.1938, 0.6028, 0.5061], ["O", "1a", 0.2252, 0.2024, 0.946], ["O", "1a", 0.2327, 0.407, 0.6796], ["O", "1a", 0.2357, 0.3003, 0.7982], ["O", "1a", 0.2945, 0.865, 0.0103], ["O", "1a", 0.2966, 0.9541, 0.8564], ["O", "1a", 0.3054, 0.7625, 0.1238], ["O", "1a", 0.3386, 0.536, 0.2941], ["O", "1a", 0.3734, 0.4078, 0.4135], ["O", "1a", 0.388, 0.0683, 0.4811], ["O", "1a", 0.4028, 0.0089, 0.6422], ["O", "1a", 0.4027, 0.3687, 0.5769], ["O", "1a", 0.4438, 0.8414, 0.7572], ["O", "1a", 0.4663, 0.6496, 0.9218], ["O", "1a", 0.4731, 0.4564, 0.1962], ["O", "1a", 0.4883, 0.555, 0.0481], ["O", "1a", 0.5304, 0.1952, 0.1043], ["O", "1a", 0.5327, 0.1291, 0.2585], ["O", "1a", 0.5559, 0.0115, 0.3788], ["O", "1a", 0.5919, 0.8156, 0.5481], ["O", "1a", 0.6299, 0.6677, 0.6707], ["O", "1a", 0.6456, 0.3273, 0.7331], ["O", "1a", 0.6525, 0.6142, 0.822], ["O", "1a", 0.6539, 0.2591, 0.8876], ["O", "1a", 0.6823, 0.0989, 0.0081], ["O", "1a", 0.6976, 0.9175, 0.1693], ["O", "1a", 0.7291, 0.71, 0.446], ["O", "1a", 0.7413, 0.8057, 0.296], ["O", "1a", 0.791, 0.3635, 0.505], ["O", "1a", 0.8019, 0.4606, 0.3561], ["O", "1a", 0.8102, 0.2613, 0.632], ["O", "1a", 0.8316, 0.0376, 0.7946], ["O", "1a", 0.852, 0.8461, 0.0719], ["O", "1a", 0.8632, 0.9067, 0.9145], ["O", "1a", 0.8897, 0.568, 0.9808], ["O", "1a", 0.9134, 0.488, 0.1365], ["O", "1a", 0.9455, 0.3479, 0.2563], ["O", "1a", 0.9725, 0.1528, 0.421], ["O", "1a", 0.9734, 0.9499, 0.6994], ["O", "1a", 0.998, 0.0534, 0.5482]], "relaxed_in": "r²SCAN", "starting_structure": "a calculated one from the Materials Project"}, "values": {"host_band_gap_eV": 4.52, "growth_for_these_limits": "the best for each doping"}, "ground_state": {"method": "r²SCAN", "program": "our DFT code", "energy_above_hull_meV_per_atom": 12, "magnetic_order": "none"}, "notes_on_the_results": {"notes": ["The limits are from vacancies of Sc, Nb and O; interstitial Sc, Nb and O; the antisites O on Sc, O on Nb, Sc on O, Nb on O, Nb on Sc and Sc on Nb. Of the sites of Sc, Nb and O, only three each were calculated. Net charges are in brackets, with any spin. With its electrons paired, each is taken at its usual charges, or, if it has none, at growing charges of both signs, up to one that is too great for it, and beyond 4 only as far as its ions' full charges lead. Unpaired electrons are tried where one of those states has a level for them. A listed state needn't be the defect's stable one anywhere in the gap, and at a high charge may include carriers that the host traps beside it. The supercell has 228 atoms, and its images lie 9.3 Å apart. There, at one mean-value k-point, away from Γ, VASP relaxed 151 defect structures with PBEsol, and then, with r²SCAN, each defect's best at each charge that it held. A relaxation stops, often at its first step in the second functional, once it is predicted to gain under 4 meV more in the first or 8 meV in the second, and that gain is counted. One that runs out of steps may have up to 50 meV left. The size correction (after Kumagai and Oba) uses a static permittivity of 24 to 32 by axis.", "Aligned by the mean electrostatic potential, HSE06's valence-band top lies 0.66 eV below r²SCAN's, and its conduction-band bottom 0.42 eV above r²SCAN's, whose gap is 3.45 eV with the supercell's settings. HSE06 can make a gap this wide too narrow, and both limits too hopeful. In our tests the limits were up to 0.7 eV too hopeful in main-group oxides and nitrides, and the gaps fell shortest in salts, while those of titanates and a tantalate were about right. The chemical potentials are bounded by the crystal's competing phases, calculated in our DFT code with r²SCAN at 0 K, and by O₂ at 1000 K and 1 bar, with free energies from CODATA and the NIST-JANAF tables. Any lower form of its own formula is ignored. These energies put the crystal 12 meV per atom above its competing phases of other formulas, which is within the functional's error, so it is taken as level with them, which narrows the chemical potentials' range or fixes them.", "p-type limit: not settled, since a calculation gave no energy for interstitial Nb (5+), which might pin first. The structures that did settle put it at 1.97 eV or more, counted from the valence-band top into the gap. With the Fermi level at that value, Nb on Sc (2+) costs nothing. This is with chemical potentials, counted from the elements at 0 K, of −7.99 eV for Sc, −7.77 eV for Nb and −1.10 eV for O, in equilibrium with O₂ gas at 1000 K and 1 bar, solid Sc₂O₃ from the Materials Project and solid ScNbO₄ from the Materials Project.", "In that growth, with the Fermi level at the valence-band top, the formation energies, in the order in which the donors would pin it, are −3.94 eV for Nb on Sc (2+), −2.64 eV for the O vacancy (2+), −2.71 eV for interstitial Sc (3+), −3.12 eV for Sc on O (5+), −3.86 eV for Nb on O (7+), −2.07 eV for Nb on O (6+, spin 1/2), −0.25 eV for Sc on O (4+, spin 1/2), 0.00 eV for Nb on O (5+), 0.68 eV for interstitial Sc (2+, spin 1/2), 2.52 eV for Nb on O (4+, spin 1/2), 0.87 eV for the O vacancy (+, spin 1/2), 2.63 eV for Sc on O (3+), 5.59 eV for Nb on O (3+), 5.66 eV for Sc on O (2+, spin 1/2), 8.66 eV for Nb on O (2+, spin 1/2), 10.95 eV for Sc on O (+) and 12.30 eV for Nb on O (+). For O on Sc (+) there is only a rough estimate from PBEsol, by which it would pin the Fermi level later. Nb on Sc (2+) has 6 O at 1.95 to 2.09 Å, where Sc had 6 O at 2.04 to 2.16 Å.", "n-type limit: not settled, since a calculation gave no energy for interstitial O (2−), which might pin first. The structures that did settle put it at 1.12 eV or more, counted from the conduction-band bottom into the gap. With the Fermi level at that value, Sc on Nb (2−) costs nothing. This is with chemical potentials, counted from the elements at 0 K, of −3.78 eV for Sc, −0.74 eV for Nb and −3.91 eV for O, in equilibrium with solid Sc₂O₃ from the Materials Project, solid ScNbO₄ from the Materials Project and solid ScNb₃O₆ from our own calculations. The limit depends on how stable solid ScNb₃O₆ really is, for which only a predicted structure was used.", "In that growth, with the Fermi level at the conduction-band bottom, the formation energies, in the order in which the acceptors would pin it, are −2.24 eV for Sc on Nb (2−), −1.21 eV for the Nb vacancy (5−), −0.21 eV for the Sc vacancy (3−), 1.86 eV for the Nb vacancy (4−, spin 1/2), 4.00 eV for O on Nb (5−), 6.06 eV for O on Nb (4−, spin 1/2), 3.13 eV for the Sc vacancy (2−, spin 1/2), 4.84 eV for O on Sc (3−), 8.30 eV for O on Nb (3−), 7.45 eV for O on Sc (2−, spin 1/2), 11.26 eV for O on Nb (2−, spin 1/2), 8.79 eV for Sc on O (−), 9.76 eV for O on Sc (−) and 14.60 eV for O on Nb (−, spin 1). Sc on Nb (2−) has 6 O at 2.05 to 2.16 Å, where Nb had 6 O at 1.94 to 2.11 Å.", "O on Sc (3+), O on Sc (2+) and O on Nb (+) are left out, since each doesn't hold that charge here, and takes electrons from the valence band or from distant atoms. O on Sc (5−), O on Sc (4−), O on Nb (7−), O on Nb (6−), Sc on O (3−), Sc on O (2−) and Nb on O (−) are left out, since each doesn't hold that charge here, and gives electrons to the conduction band or to distant atoms. Whether a defect holds a charge was tested only in PBEsol or r²SCAN, so a state that is left out might be held with the Fermi level between r²SCAN's band edge and HSE06's. One of the runs for each of O on Sc (+), O on Sc (3+), Sc on O (5+), Nb on O (5+), O on Sc (3−), O on Sc (5−), O on Nb (3−), O on Nb (5−) and O on Nb (7−) gave no usable energy, so a cheaper form may have been missed. A hole or an electron in a wide orbital that is made of a band's own states is taken to move with that band's edge from r²SCAN to HSE06. The formation energies above include that change, which is 0.83 eV for Sc on O (−).", "Another form of this crystal is 4 meV per atom lower, so this one may be unstable to a distortion that this supercell can't hold."]}, "run_times": {"this_property": ["Our DFT code, r²SCAN single point (76 atoms, 16 k-points): 23 s on 16 vCPUs (AMD EPYC).", "Our DFT code, HSE06 single point with band energies (76 atoms, 9 k-points, bands at 4 k-points): 12 min on 32 vCPUs (AMD EPYC).", "Our DFT code, r²SCAN single point with band energies (76 atoms, 30 k-points, bands at 4 k-points): 50 s on 16 vCPUs (AMD EPYC).", "Our DFT code, r²SCAN DFPT Γ-point phonons, permittivity and Born charges with their ground state (76 atoms, 16 k-points, further k-points of its own for the field's response): 90 min on 16 vCPUs (AMD EPYC).", "pydefect, finite-size charge corrections, 166 runs: 3 to 8 s each on 4 vCPUs, summing to 11 min.", "Its runs, timed or not, include those on the perfect crystal, and any on an element, but not those behind its hull of competing phases."]}}